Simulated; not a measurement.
{"formula": "PbZrO3", "space_group": "Pbam", "property": "a dopant's or impurity's charge states, levels and formation energy", "of": {"defect": "interstitial Al"}, "series": ["Guests between the atoms in PbZrO3 (Pbam)", "Al between the atoms in different crystals"], "results": {"r²SCAN": {"method": {"name": "r²SCAN supercell at one k-point, searched from several starting structures in PBEsol, corrected for its size, and set against HSE06's band edges, with the energies of the states that are stable or nearly so from a larger supercell of 160 atoms", "program": "VASP 6.6.1 for the supercells and the alignment of the band edges, and our DFT code for the host's permittivities, gap in HSE06 and competing phases, with our own scripts for the search, the relaxations and the size correction", "known_error": "As it's run here, against 10 measured levels of interstitials (all in Si or Ge), this method was 0.08 eV off on average, or 7% of the gap (18% at worst), where guessing mid-gap is 27% off. Any that it didn't find in the gap (2) count as at its edge. That passed our mark. The tests of the method as it's run here weren't blind: the calculation, and our rules for which values count, were refined after results on those cases had been seen, though nothing was fitted to them. Formation energies were checked only for 8 interstitial 3d metals in Si, and were 0.43 eV (16%) from measured ones on average, and mostly too low.", "formation_energies": "They are VASP's, all lowered by 0.02 eV, which is our DFT code's difference from it on single points at a charge of +3, each with its own elements. That is because VASP's PAW files here are lighter."}, "values": {"host_band_gap_in_HSE06_eV": 3.85, "stable_charges": null, "transition_levels": [{"charges": "+3/+1", "above_valence_band_eV": 2.98, "below_conduction_band_eV": 0.87}, {"charges": "+1/-1", "above_valence_band_eV": null, "below_conduction_band_eV": null}], "formation_energy_with_fermi_level_at_valence_band_top_eV": {"+3": -3.34, "+2": -0.1, "+1": 2.62, "0": 6.36, "-1": null}, "formation_energy_with_fermi_level_in_mid_gap_eV": 2.44, "growth_for_these_energies": {"favours_the_defect": "most", "chemical_potentials_from_elements_at_0_K_eV": {"Al": -4.53}, "in_equilibrium_with": ["the phases into which the crystal would decompose, in its place", "elemental Pb", "solid PbO from the Materials Project", "solid Al₂O₃ from the Materials Project"]}, "capture_of_a_carrier": {"charge_before": 1, "captures": "hole", "zero_phonon_line_eV": 2.73, "relaxation_energy_eV": 0.79, "mean_phonon_energy_meV": 48, "huang_rhys_factor": 16.5, "classical_barrier_to_nonradiative_capture_eV": 1.19, "emission_peak_if_radiative_eV": 1.94, "emission_width_at_300_K_eV": 0.54}}, "bader_charges": {"method": "Bader's partition of r²SCAN's density in our DFT code, on VASP's structures and spins, in units of e. They are usually much smaller than formal charges.", "by_the_cell's_charge": {"+3": {"guest": 2.53, "nearest_neighbours": [{"element": "O", "count": 4, "mean_charge": -1.5, "in_the_perfect_crystal": -1.35}]}, "+1": {"guest": 2.48, "nearest_neighbours": [{"element": "O", "count": 4, "mean_charge": -1.5, "in_the_perfect_crystal": -1.35}]}, "−1": {"guest": 2.49, "nearest_neighbours": [{"element": "O", "count": 4, "mean_charge": -1.51, "in_the_perfect_crystal": -1.35}]}}}, "second_code": {"method": "Our DFT code repeated the stable states in r²SCAN as single points on VASP's structures and spins, with its own PAW files and its own energies of the elements. It then searched each for a lower electronic state, with the spin free and the atoms held. The structures, the band edges, any change in a larger supercell and any hydrogen-like estimate are taken from the first calculation, so those aren't checked.", "levels_above_valence_band": {"(+3/+1)": {"VASP_eV": 2.98, "dft_eV": 2.99, "difference_as_percent_of_the_gap": 0.3}}, "formation_energy_from_the_elements_in_mid_gap": {"VASP_eV": -2.06, "dft_eV": -2.08, "difference_as_percent": -1.2}, "search_by_charge": {"+3": "It found no state more than 0.05 eV lower.", "+1": "It found no state more than 0.05 eV lower.", "−1": "It found no state more than 0.05 eV lower."}}}, "HSE06": {"method": {"name": "HSE06 supercell at one k-point, with the atoms relaxed from where r²SCAN left them after a search in PBEsol, and corrected for its size, with r²SCAN's changes of energy in a larger supercell of 160 atoms", "program": "Our DFT code, after the semilocal runs in VASP 6.6.1, with our own scripts for the search, the relaxations and the size correction", "known_error": "As it's run here, against 9 measured levels of interstitials (all in Si or Ge), this method was 0.13 eV off on average, or 12% of the gap (28% at worst), where guessing mid-gap is 26% off. Any that it didn't find in the gap (2) count as at its edge. That missed our pass mark, since it lacked over a fifth of the levels. It gave no value for 1 more. The tests of the method as it's run here weren't blind: the calculation, and our rules for which values count, were refined after results on those cases had been seen, though nothing was fitted to them."}, "values": {"host_band_gap_eV": 3.93, "stable_charges": null, "transition_levels": [{"charges": "+3/+1", "above_valence_band_eV": 3.01, "below_conduction_band_eV": 0.91}, {"charges": "+1/-1", "above_valence_band_eV": null, "below_conduction_band_eV": null}]}}, "DD-RSH-CAM": {"method": {"name": "DD-RSH-CAM supercell at one k-point, with the atoms relaxed from where r²SCAN left them after a search in PBEsol, and corrected for its size, with r²SCAN's changes of energy in a larger supercell of 160 atoms", "program": "Our DFT code, after the semilocal runs in VASP 6.6.1, with our own scripts for the search, the relaxations and the size correction", "known_error": "As it's run here, against 9 measured levels of interstitials (all in Si or Ge), this method was 0.23 eV off on average, or 20% of the gap (54% at worst), and mostly too high, where guessing mid-gap is 26% off. Any that it didn't find in the gap (2) count as at its edge. That missed our pass mark, since it lacked over a fifth of the levels. It gave no value for 1 more. The tests of the method as it's run here weren't blind: the calculation, and our rules for which values count, were refined after results on those cases had been seen, though nothing was fitted to them."}, "values": {"stable_charges": null, "transition_levels": null}}}, "agreement": "This defect has no settled list of stable charges in r²SCAN, HSE06 or DD-RSH-CAM, so the functionals aren't compared on those, or on whether it has donor or acceptor levels. The one level that can be compared is (+3/+1): r²SCAN and HSE06 put it 77% and 77% of the way up their gaps, and differ by under 1% of the gap. Levels that aren't settled in r²SCAN, HSE06 and DD-RSH-CAM are left out of this comparison, and may differ more. These results aren't independent: the hybrids start from r²SCAN's structures and spins, or from each other's, and try no other charge, and r²SCAN takes HSE06's band edges.", "formation_energy_from_the_elements_in_mid_gap": {"about": "The guest comes from its element at 0 K, and any atom that it replaces returns to its own, so no compound limits their chemical potentials. The Fermi level is in the middle of HSE06's gap, and each method has its own lowest charge there. The elements have r²SCAN's structures and magnetic orders in each method, but for weak moments and moves worth under 0.05 eV, and any change that r²SCAN found in a larger supercell is added in each. Unless it's noted otherwise, the r²SCAN and rev-vdW-DF2 values are VASP's, shifted by our DFT code's difference from it on single points in r²SCAN. The HSE06 value comes from the same code and supercells as its levels, with no dispersion forces. The rev-vdW-DF2 value comes from single points in VASP on r²SCAN's structures and spins, at each charge within 0.5 eV of the lowest in r²SCAN. HSE06's and rev-vdW-DF2's formation energies haven't been checked against measurements.", "r²SCAN": {"program": "VASP, shifted towards our DFT code", "charge": 3, "energy_eV": -2.08}, "HSE06": {"program": "our DFT code", "charge": 3, "energy_eV": -2.13, "by_charge_with_fermi_level_at_valence_band_top_eV": {"+3": -8.02, "+1": -1.99}}, "rev-vdW-DF2": {"program": "VASP, shifted towards our DFT code", "charge": 3, "energy_eV": -1.59}, "agreement": {"on_the_sign": "they agree", "spread_eV": 0.54, "spread_as_percent_of_the_mean_size": 28}}, "explaining_quantities": {"about": "These are for the first supercell, and the charges that came out stable, except those whose energy is only an estimate. Each functional relaxes from the last one's structure, and stops once it's predicted to gain under 8 meV more (16 in r²SCAN, after its first step), so distances may be a few hundredths of an Å off its own minimum, or still the last one's. One k-point can split bonds that should be equal, by as much as 6% for a soft centre in a narrow gap, and so a splitting of that size doesn't show a real distortion. A guest's move off its site may be false too. Orbitals are Kohn–Sham ones at the supercell's one k-point, which misses the band edges, and count from that functional's own valence-band top with no correction for the cell's charge, so they aren't transition levels. The nearest atoms needn't all be bonded.", "host_band_edges_on_r²SCAN's_structure_with_the_mean_potentials_aligned": {"r²SCAN": {"valence_band_top_eV": 0.0, "conduction_band_bottom_eV": 3.27}, "HSE06": {"valence_band_top_eV": -0.44, "conduction_band_bottom_eV": 3.41}}, "host_static_permittivity_in_r²SCAN_principal_values": [45.6, 101.4, 156.6], "r²SCAN": {"moments_and_shares": "within VASP's atomic spheres", "by_charge": {"+3": {"is_settled": false, "nearest_atoms_Å": {"O": [1.79, 1.8, 1.84, 1.84]}, "largest_move_of_a_host_atom_Å": 1.03, "the_cell's_moment_μB": 0, "highest_filled_orbital": {"eV": -0.28, "percent_on_the_guest": 0}, "lowest_empty_orbital": {"eV": 3.6, "percent_on_the_guest": 4}}, "+1": {"is_settled": false, "nearest_atoms_Å": {"O": [1.84, 1.86, 1.86, 1.87]}, "largest_move_of_a_host_atom_Å": 0.76, "the_cell's_moment_μB": 0, "highest_filled_orbital": {"eV": 1.85, "percent_on_the_guest": 5}, "lowest_empty_orbital": {"eV": 3.69, "percent_on_the_guest": 1}}, "-1": {"is_settled": false, "nearest_atoms_Å": {"O": [1.81, 1.84, 1.84, 1.9]}, "largest_move_of_a_host_atom_Å": 1.18, "the_cell's_moment_μB": 0, "highest_filled_orbital": {"eV": 2.33, "percent_on_the_guest": 0}, "lowest_empty_orbital": {"eV": 3.73, "percent_on_the_guest": 0}}}}, "HSE06": {"moments_and_shares": "Hirshfeld's and Voronoi's, in our DFT code", "by_charge": {"+3": {"is_settled": false, "nearest_atoms_Å": {"O": [1.8, 1.8, 1.84, 1.84]}, "largest_move_of_a_host_atom_Å": 1.09, "the_cell's_moment_μB": 0, "highest_filled_orbital": {"eV": -0.34, "percent_on_the_guest": 0}, "lowest_empty_orbital": {"eV": 4.27, "percent_on_the_guest": 5}}, "+1": {"is_settled": false, "nearest_atoms_Å": {"O": [1.85, 1.86, 1.86, 1.88]}, "largest_move_of_a_host_atom_Å": 0.73, "the_cell's_moment_μB": 0, "highest_filled_orbital": {"eV": 2.02, "percent_on_the_guest": 10}, "lowest_empty_orbital": {"eV": 4.35, "percent_on_the_guest": 1}}, "-1": {"is_settled": false, "nearest_atoms_Å": {"O": [1.81, 1.84, 1.85, 1.91]}, "largest_move_of_a_host_atom_Å": 1.17, "the_cell's_moment_μB": 0, "highest_filled_orbital": {"eV": 2.57, "percent_on_the_guest": 0}, "lowest_empty_orbital": {"eV": 4.39, "percent_on_the_guest": 1}}}}, "DD-RSH-CAM": {"moments_and_shares": "Hirshfeld's and Voronoi's, in our DFT code", "by_charge": {"+3": {"is_settled": false, "nearest_atoms_Å": {"O": [1.8, 1.8, 1.81, 1.81]}, "largest_move_of_a_host_atom_Å": 1.15, "the_cell's_moment_μB": 0, "highest_filled_orbital": {"eV": -0.42, "percent_on_the_guest": 0}, "lowest_empty_orbital": {"eV": 4.8, "percent_on_the_guest": 4}}, "+1": {"is_settled": false, "nearest_atoms_Å": {"O": [1.83, 1.83, 1.85, 1.87]}, "largest_move_of_a_host_atom_Å": 0.73, "the_cell's_moment_μB": 0, "highest_filled_orbital": {"eV": 2.14, "percent_on_the_guest": 10}, "lowest_empty_orbital": {"eV": 4.87, "percent_on_the_guest": 1}}, "-1": {"is_settled": false, "nearest_atoms_Å": {"O": [1.8, 1.82, 1.84, 1.9]}, "largest_move_of_a_host_atom_Å": 1.15, "the_cell's_moment_μB": 0, "highest_filled_orbital": {"eV": 2.71, "percent_on_the_guest": 0}, "lowest_empty_orbital": {"eV": 4.9, "percent_on_the_guest": 1}}}}}, "structure": {"host": {"relaxed_in": "r²SCAN", "relaxed_by": "our DFT code", "cell": {"a": 5.916, "b": 11.826, "c": 8.22}, "sites": [["Pb", "4g", 0.2027, 0.1301, 0], ["Pb", "4h", 0.1936, 0.1242, 0.5], ["Zr", "8i", 0.2397, 0.3762, 0.2504], ["O", "4e", 0, 0, 0.2963], ["O", "4f", 0, 0.5, 0.2687], ["O", "4g", 0.1987, 0.9032, 0], ["O", "4h", 0.2235, 0.8446, 0.5], ["O", "8i", 0.0328, 0.2382, 0.2205]], "starting_structure": "a measured one from the Crystallography Open Database"}, "defect_in_r²SCAN": {"supercell_vectors_Å": [[-5.916, 0.0, 8.22], [5.916, 0.0, 8.22], [0.0, 11.826, 0.0]], "the_16_nearest_atoms_from_the_guest_by_charge_Å": {"+3, not settled": [["O", 0.0, -0.01, 1.79], ["O", -0.02, 0.01, -1.8], ["O", -1.24, -1.36, 0.0], ["O", 1.13, 1.46, -0.01], ["Pb", 2.03, -1.81, -0.05], ["Pb", -2.1, 1.84, -0.07], ["Zr", 1.46, 1.61, 2.09], ["Zr", 1.46, 1.59, -2.11], ["Zr", -1.67, -1.4, 2.09], ["Zr", -1.66, -1.41, -2.1], ["O", 2.98, 0.16, -1.84], ["O", 3.0, 0.19, 1.85], ["O", -3.1, 0.07, 1.79], ["O", -3.11, 0.06, -1.79], ["O", -0.12, -2.9, 2.4], ["O", -0.11, -2.88, -2.42]], "+1, not settled": [["O", -1.2, -1.4, 0.0], ["O", 0.2, -0.2, -1.84], ["O", 0.2, -0.19, 1.84], ["O", 1.65, 0.89, 0.0], ["Pb", -1.6, 2.07, 0.0], ["Pb", 2.15, -2.04, 0.0], ["Zr", -1.18, -1.74, -2.13], ["Zr", -1.18, -1.74, 2.13], ["Zr", 1.83, 1.32, -2.07], ["Zr", 1.84, 1.31, 2.06], ["O", 0.48, 2.93, -1.72], ["O", 0.49, 2.93, 1.72], ["O", -2.81, -0.34, -2.39], ["O", -2.82, -0.36, 2.37], ["O", 0.16, -3.3, 1.99], ["O", 0.15, -3.3, -1.99]], "-1, not settled": [["O", 0.22, -0.12, -1.79], ["O", -1.16, -1.43, -0.03], ["O", 0.19, -0.14, 1.83], ["O", 1.66, 0.93, 0.04], ["Pb", -1.6, 2.06, 0.03], ["Pb", 2.26, -1.96, 0.0], ["Zr", -1.09, -1.73, 2.18], ["Zr", 1.87, 1.3, -2.03], ["Zr", -1.14, -1.71, -2.27], ["Zr", 1.83, 1.3, 2.12], ["O", 0.51, 2.95, -1.73], ["O", 0.49, 2.95, 1.73], ["O", -2.7, -0.23, -2.34], ["O", -2.81, -0.37, 2.26], ["O", 0.19, -3.3, 1.96], ["O", 0.18, -3.29, -1.99]]}}}, "notes": {"on all the methods": ["The perfect crystal gains by a distortion that a defect or a carrier set off in another calculation, so it is probably unstable at 0 K. These numbers count from the undistorted form, and a state whose cell has taken up that distortion comes out too low.", "Charges from +3 to −1 were calculated, in a supercell of 80 atoms whose images lie 10.1 Å apart. There, at one mean-value k-point, away from Γ, VASP relaxed 116 defect structures with PBEsol, and then, with r²SCAN, the best at each charge that the defect held. A relaxation stops, often at its first step in the second functional, once it is predicted to gain under 4 meV more in the first or 8 meV in the second (16 after its first step), and that gain is counted. One that runs out of steps may have up to 50 meV left. The size correction (after Kumagai and Oba) uses a static permittivity of 46 to 157 by axis. Of the structures in PBEsol, 60 began from random places, at charges of +3, +2, +1, 0 and −1, and eight of these came to no usable end. Where PBEsol left other forms near the best there, the lowest few were relaxed in r²SCAN too. That stage found no clearly lower state that is counted.", "Only its likeliest places and some random ones were calculated, so a lower one may have been missed.", "A guest that takes a host atom's site, and leaves that atom between the others, can count as this defect too, but the search often misses such forms. The values aren't compared with those of the two as separate defects, which may cost less.", "Every value leaves out spin–orbit coupling, which in r²SCAN narrows the host's gap by 0.29 eV (9%).", "The host was relaxed with its symmetry kept. On a coarser k-mesh that both codes took, VASP's gap with the supercell's PAW files differs from our DFT code's in HSE06 by +0.016 eV (+0.4%), and in DD-RSH-CAM by +0.048 eV (+1.1%). The conduction-band bottom is set by our DFT code's gap, so depths below it from VASP's cells would change by as much against VASP's own.", "DD-RSH-CAM's share of exact exchange comes from the electronic permittivity in r²SCAN, and wasn't made self-consistent. Fitted to the screening in the random-phase approximation on r²SCAN's bands, its inverse range is 1.36 Å⁻¹.", "The search can still miss a lower structure. In 91 settled defects of a random sample, twelve further random starting structures at each charge that they held lowered the least energy at some Fermi level by over 0.1 eV in 11, in r²SCAN's first supercell. The median of those falls was 0.4 eV (17% of the gap), and the largest 1.9 eV. Counting unstable charges too, 27 of 424 states fell by over 0.1 eV. This record's values include no such further random structures.", "To scale any error here, 0.1 eV is 2.6% of this crystal's gap in HSE06. The tests and other runs of ours that the methods' notes cite mostly used earlier builds of the programs."], "on r²SCAN": ["Aligned by the mean electrostatic potential, HSE06's valence-band top lies 0.45 eV below r²SCAN's, and its conduction-band bottom 0.14 eV above r²SCAN's, whose gap is 3.27 eV with the supercell's settings. Unless it is said below, a deep level stays put while those edges move, so its depth changes by that edge's shift.", "With r²SCAN, VASP also relaxed the states that are stable or nearly so in a larger supercell, of 160 atoms whose images lie 14.4 Å apart, and corrected them likewise. That changed their energies by +0.20 eV at +3, +0.09 eV at +2, +0.26 eV at +2 with the electron trapped, +0.11 eV at +1, +0.22 eV at 0 and +0.24 eV at −1. The results include those changes, while the structures and the relaxation that follows a capture are the first cell's. Any other charge takes the change of the nearest one that was repeated without a trapped carrier. Counting from the valence-band top, the first cell alone gave (+3/+1) at 3.02 eV; (+1/−1) at 3.44 eV. Not all of that is settled. A still larger cell might move the formation energy by up to as much again, either way.", "The level (+3/+1) takes more than one electron at once (negative U), and there the charge +2 lies 0.26 eV higher.", "At a charge of +3, it has 4 O at 1.79 to 1.84 Å, and one Pb atom has moved 1.0 Å away from it. At a charge of +1, it has 4 O at 1.84 to 1.87 Å, and one Pb atom has moved 0.8 Å away from it. At a charge of −1, it has 4 O at 1.81 to 1.90 Å, and one O atom has moved 1.2 Å off its site.", "These energies put the crystal 34 meV per atom above its competing phases of other formulas, so it is taken as level with them, which narrows the chemical potentials' range or fixes them. From its element at 0 K, whatever else that would form, it costs 4.53 eV less.", "At a charge of +1 the defect can capture a hole from the valence-band top, which frees 2.73 eV. The atoms then move, by 3.6 amu^½ Å in mass-weighted distance, and give 0.79 eV to phonons, so the emission peaks at 1.94 eV. Of that relaxation, 0.23 eV is the correction for the cell's size, mostly for the ions' polarisation beyond it. The motion and its forces are only those within the cell. By the forces that set off that motion, the phonons' mean energy is 48 meV, and so the Huang–Rhys factor is 16. That makes the band 0.46 eV wide at half its height in the cold, and 0.54 eV at 300 K. The two states' parabolas cross 1.2 eV up, which is the classical barrier to capture without light. Any error in HSE06's gap passes into these energies. This capture is at the level (+2/+1), 2.73 eV above the valence-band top and 1.13 eV below the conduction-band bottom. That isn't among the levels above, since the state at a charge of +2 misses being stable by 0.26 eV where it comes nearest. In that state, with one unpaired electron and 39% of the atoms' spin on one Pb, it has 4 O at 1.84 Å. Stiff modes rule the phonons' mean energy, so the Huang–Rhys factor is a lower bound. The hole is taken from its band's edge, though by this method it first traps itself in this crystal, by perhaps 0.29 eV, which would lower the zero-phonon line by as much. In our tests of an earlier version of this method in GaN, emission peaks were 0.15 to 0.9 eV too low, or 4 to 26% of its gap.", "At a charge of −1 at least one starting structure didn't settle, or moved atoms too far out for this cell, and is left out. At a charge of −1 the search's last stage found a form 0.5 eV lower in PBEsol. It isn't counted, since it moved atoms too far out for this cell, may have distorted the crystal as a whole, or didn't settle in r²SCAN, so such a state isn't ruled out, and the energy and levels at that charge may be off by as much.", "At a charge of −1 a lower form was found that couldn't be counted, so its energy and levels aren't settled.", "These numbers aren't settled, and are only for information. The charges that came out stable are +3, +1 and −1. With the Fermi level at the valence-band top, the formation energy came out at 9.64 eV at a charge of −1. Counted from the valence-band top, the runs put the level (+1/−1) at 3.51 eV.", "O₂ is taken as no richer than at 1000 K and 1 bar, and all else is at 0 K. With the Fermi level less than 1.11 eV above the valence-band top its energy is below zero, so it would form until it had pushed the Fermi level back.", "In such a compound of Pb, HSE06's gap may be too wide as well as too narrow, and the levels' depths err with it. The edges' error also passes into the formation energies of charged states, and of those with a shallow or localised carrier.", "The chemical potentials rest on energies at 0 K in r²SCAN, by our DFT code, of the elements, the host and any competing phases, each relaxed within its symmetry and searched for lower magnetic states in small cells. Those phases were picked from lists of known and predicted crystals by earlier calculations and learned potentials' estimates, so one may have been missed. Unmeasured cells that seem to be only the host with a little of the guest weren't counted.", "Between the charges +3 and +1 this Al's Bader charge changes by only 0.05 e, so the carriers that make that difference probably lie mostly on the host's atoms.", "Between the charges +1 and −1 this Al's Bader charge changes by only 0.01 e, so the carriers that make that difference probably lie mostly on the host's atoms.", "Only the nearest neighbours are listed, so longer bonds may be left out."], "on HSE06": ["Our DFT code then relaxed the perfect cell and six of the defect's structures in HSE06, on the same lattice. The perfect cell's atoms moved by up to 0.05 Å, which gained 0.07 eV, and the defect's structures were given the same moves beforehand. The valence-band top and the gap of 3.92 eV are HSE06's by our DFT code for the crystal's own cell, whose atoms were relaxed likewise, but on a k-mesh and with its symmetry kept. That widened the gap by 0.07 eV.", "The study in r²SCAN has these doubts. At a charge of −1 a lower form was found that couldn't be counted, so its energy and levels aren't settled. The hybrid started only from its structures, so a level beside a charge of −1 isn't settled here either.", "At each structure's end our DFT code searched for a lower electronic state, with the net spin free. The atoms were held in that search, so it can miss a state that is lower only once they have moved. For the states that count it found none more than 0.03 eV lower.", "With r²SCAN, VASP also relaxed the states that are stable or nearly so in a larger supercell, of 160 atoms whose images lie 14.4 Å apart, and corrected them likewise. That changed their energies by +0.20 eV at +3, +0.09 eV at +2, +0.11 eV at +1, +0.22 eV at 0 and +0.24 eV at −1. HSE06 wasn't run in that cell, and its energies at those charges are given the same changes. Any other charge takes the change of the nearest one that was repeated without a trapped carrier. Where its own electron is spread and not trapped, that state takes the change of the one without it.", "As the Fermi level rises through the gap, the defect's charge seems to go from +3 to +1, then −1. (+3/+1) lies 3.01 eV above the valence-band top and 0.91 eV below the conduction-band bottom. It takes more than one electron at once (negative U), and there the charge +2 lies 0.31 eV higher. (+1/−1) isn't settled, and came out 3.56 eV above the valence-band top and 0.37 eV below the conduction-band bottom. It takes more than one electron at once (negative U), and there the charge 0 lies 0.28 eV higher.", "Counting from the valence-band top, the study from r²SCAN's energies, in HSE06's gap of 3.85 eV on r²SCAN's structure, has (+3/+1) at 2.98 eV; (+1/−1) at 3.51 eV. Not all of that study's levels are settled.", "At a charge of +3, it has 4 O at 1.80 to 1.84 Å, and one Pb atom has moved 1.1 Å away from it. At a charge of +1, it has 4 O at 1.85 to 1.88 Å, and 2 Pb atoms have moved 0.6 to 0.7 Å away from it. At a charge of −1, it has 4 O at 1.81 to 1.91 Å, and one O atom has moved 1.2 Å off its site.", "The defect's own relaxation in HSE06 gained 0.09 eV at +3, 0.06 eV at +2, 0.07 eV at +1, 0.07 eV at 0 and 0.08 eV at −1.", "The following capture's numbers are only for information, and aren't settled, since one of its two states isn't counted as stable. At a charge of +1 the defect can capture a hole from the valence-band top, which frees 2.70 eV. The atoms then move, by 3.9 amu^½ Å in mass-weighted distance, and give 0.85 eV to phonons, so the emission peaks at 1.85 eV. Of that relaxation, 0.23 eV is the correction for the cell's size, mostly for the ions' polarisation beyond it. The motion and its forces are only those within the cell. By the forces that set off that motion, the phonons' mean energy is 50 meV, and so the Huang–Rhys factor is 17. That makes the band 0.48 eV wide at half its height in the cold, and 0.56 eV at 300 K. The two states' parabolas cross 1.0 eV up, which is the classical barrier to capture without light. Any error in HSE06's gap passes into these energies. This capture is at the level (+2/+1), 2.70 eV above the valence-band top and 1.22 eV below the conduction-band bottom. That isn't among the levels above, since the state at a charge of +2 misses being stable by 0.31 eV where it comes nearest. In that state, with one unpaired electron and 37% of the atoms' spin on one Pb, it has 4 O at 1.84 Å.", "At a charge of −1 at least one starting structure didn't settle, or moved atoms too far out for this cell, and is left out. At a charge of −1 the search's last stage found a form 0.5 eV lower in PBEsol. It isn't counted, since it moved atoms too far out for this cell, may have distorted the crystal as a whole, or didn't settle in r²SCAN, so such a state isn't ruled out, and the energy and levels at that charge may be off by as much.", "In such a compound of Pb, HSE06's gap may be too wide as well as too narrow, and the levels' depths err with it.", "Only the nearest neighbours are listed, so longer bonds may be left out."], "on DD-RSH-CAM": ["Our DFT code then relaxed the perfect cell and six of the defect's structures in DD-RSH-CAM, on the same lattice. The perfect cell's atoms moved by up to 0.17 Å, which gained 0.35 eV, and the defect's structures were given the same moves beforehand. The valence-band top and the gap of 4.42 eV are DD-RSH-CAM's by our DFT code for the crystal's own cell, whose atoms were relaxed likewise, but on a k-mesh and with its symmetry kept. That widened the gap by 0.08 eV. DD-RSH-CAM's share of exact exchange falls from 100% at short range to 18% at long range, which is the inverse of the crystal's electronic permittivity, and is half way between at 0.4 Å. Where a band edge is made of d levels whose shell isn't full, DD-RSH-CAM's gap can be far too wide: by 1 to 3 eV in the monoxides from MnO to NiO (Liu et al., 2020, J. Phys.: Condens. Matter 32, 015502). In our tests it is 0.7 eV too wide in TiO₂, whose shell is empty, and in LiCoO₂, whose cobalt has no moment, it is 6.5 eV where HSE06 gives 4.2.", "At each structure's end our DFT code searched for a lower electronic state, with the net spin free. The atoms were held in that search, so it can miss a state that is lower only once they have moved. For the states that count it found none more than 0.03 eV lower.", "With r²SCAN, VASP also relaxed the states that are stable or nearly so in a larger supercell, of 160 atoms whose images lie 14.4 Å apart, and corrected them likewise. That changed their energies by +0.20 eV at +3, +0.09 eV at +2, +0.11 eV at +1, +0.22 eV at 0 and +0.24 eV at −1. DD-RSH-CAM wasn't run in that cell, and its energies at those charges are given the same changes. Any other charge takes the change of the nearest one that was repeated without a trapped carrier. Where its own electron is spread and not trapped, that state takes the change of the one without it.", "Its levels in DD-RSH-CAM aren't settled, since the perfect crystal itself gains 0.34 eV in that hybrid, on r²SCAN's lattice, by the distortion that the defect sets off.", "Counting from the valence-band top, the study from r²SCAN's energies, in HSE06's gap of 3.9 eV, has (+3/+1) at 2.98 eV; (+1/−1) at 3.51 eV. That puts (+3/+1) 0.87 eV and (+1/−1) 0.35 eV below HSE06's conduction-band bottom. Not all of that study's levels are settled.", "These further numbers aren't settled. By DD-RSH-CAM's own states, at +3, +2, +1, 0 and −1, (+3/+1) lies 0.96 eV below the conduction-band bottom, the metastable (+3/+2) lies 0.68 eV below the conduction-band bottom and (+1/−1) lies 0.48 eV below the conduction-band bottom."]}, "run_times": ["HSE06 single point, with a search for lower states, in our DFT code, 2 runs (80 to 81 atoms): 557 to 675 s each on 8 vCPUs (Intel Xeon).", "HSE06 relaxation, with a search for lower states, in our DFT code, 7 runs (80 to 81 atoms): 530 to 3,209 s each on 8 vCPUs (AMD EPYC, Intel Xeon).", "HSE06 band edges of the host in our DFT code (40 atoms): 43 s on 16 vCPUs (AMD EPYC).", "HSE06 relaxation of the host's own cell in our DFT code (40 atoms): 519 s on 8 vCPUs (Intel Xeon).", "HSE06 band edges of the host in our DFT code (40 atoms): 272 s on 8 vCPUs (Intel Xeon).", "DD-RSH-CAM single point, with a search for lower states, in our DFT code (80 atoms): 997 s on 8 vCPUs (AMD EPYC).", "DD-RSH-CAM relaxation, with a search for lower states, in our DFT code, 8 runs (80 to 81 atoms): 1,310 to 8,408 s each on 8 vCPUs (AMD EPYC, Intel Xeon).", "DD-RSH-CAM band edges of the host in our DFT code (40 atoms): 105 s on 16 vCPUs (AMD EPYC).", "DD-RSH-CAM relaxation of the host's own cell in our DFT code (40 atoms): 431 s on 8 vCPUs (AMD EPYC).", "DD-RSH-CAM band edges of the host in our DFT code (40 atoms): 444 s on 8 vCPUs (Intel Xeon).", "HSE06 single point of a reference in our DFT code (1 atoms): 11 s on 8 vCPUs (AMD EPYC).", "r²SCAN single point, with a search for lower states, in our DFT code, 4 runs (80 to 81 atoms): 49 to 319 s each on 8 vCPUs (AMD EPYC, Intel Xeon).", "r²SCAN single point of a reference in our DFT code (1 atoms): 3 s on 8 vCPUs (AMD EPYC)."]}